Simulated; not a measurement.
{"material": "monolayer WSe₂ on 1T-TaS₂", "family": "contacts to monolayer semiconductors", "design": {"channel": "WSe2", "contact": "1T-TaS2", "face": null}, "system": "monolayer WSe₂ on 1T-TaS₂", "channel": "WSe₂", "contact": "1T-TaS₂", "contact_structure": "1T", "contact_face": "(0001)", "method": "One unstrained sheet on a slab of the contact, relaxed in r²SCAN+rVV10 by our DFT code, with 0.1 eV of Gaussian smearing, from a structure that the learned potential PET-MAD had chosen and relaxed. The free sheet's HSE06 band edges, with spin–orbit shifts from r²SCAN in VASP, are placed by the electrostatic potential at the sheet's innermost atoms. The values are the cells' weighted mean.", "check_against_measurements": {"summary": "Against published spectra of 18 monolayers on clean conductors (such as those of Bruix et al.), hole barriers were 0.20 eV off (root mean square, and 0.64 at worst), and the change from one channel to another 0.13 eV off, while three monolayer transistors' electron barriers (Xing et al. and Liu et al.) were 0.16 to 0.63 eV under the calculated ones. The change from one contact to another is much less sure: in those spectra it was 0.23 eV off, no better than predicting no change (0.20), and in devices, mostly of thicker flakes that were calculated as one sheet, it was 0.34 eV off against 0.42, a gain that rests on one laboratory's series, with only 5 of 14 large calculated changes measured at half their size or more. One more measured contact gave no result, as its relaxation didn't settle. A later comparison, with one spectrum each of MoSSe, WSSe, PtTe₂, phosphorene, arsenene and PbI₂ (such as that of Sakano et al.), was worse: their hole barriers were 0.38 eV off (0.73 for phosphorene), and a change of channel 0.41 eV, against 0.73 for predicting none. Beyond those, only the dichalcogenides of Mo and W, PtSe₂, InSe and GaSe were compared. The other properties, the metallic compounds and most of the other contacts weren't.", "properties": {"electron barrier": {"bar": "missed, with an error of 0.23 eV in a change of contact in spectra, against 0.20 for predicting no change, though it met the bar in devices and, over all the spectra, for a change of channel", "least_change_taken_as_resolved": "0.45 eV"}, "hole barrier": {"bar": "missed, with an error of 0.23 eV in a change of contact in spectra, against 0.20 for predicting no change, though it met the bar in devices and, over all the spectra, for a change of channel", "least_change_taken_as_resolved": "0.45 eV"}}, "failed": {"a barrier's change between two contacts, against spectra": "an error in a change of 0.23 eV, against a bar of 0.40 and 0.20 for predicting no change, though it beat that against devices"}}, "limits": "This is an ideal, clean and static contact to an undoped sheet, unlike a metal that is evaporated straight onto one. The free sheet's edges are moved rigidly, which leaves out the contact's screening of the gap and the mixing of their states. Barriers read from transistors can be far lower. Only pure Fe, Co and Ni have spin, and no charge density wave is looked for, though a contact's free top layer can relax into one. The sheet can shift one thin slab's work function by up to about 0.3 eV.", "definitions": "The electron barrier is the sheet's conduction edge less the Fermi level, and the hole barrier the Fermi level less its valence edge. The spacing is between the two facing planes of atoms. The work of separation parts the two without letting either relax.", "free_sheet": {"structure": "2H", "lattice_A": [3.299, 3.299], "ionisation_energy_eV": 5.229, "electron_affinity_eV": 3.48}, "values": {"electron_barrier_eV": 1.518, "hole_barrier_eV": 0.232, "work_function_of_slab_underside_eV": 5.2, "vacuum_level_change_on_adding_sheet_eV": -0.193, "rigid_work_of_separation_J_per_m2": 0.353, "spacing_between_outer_planes_A": 3.198}, "cells": [{"contact_thickness": "2 layers", "contact_strains": [-0.0199, -0.0199], "area_A2": 9.42, "weight": 0.504, "values": {"electron_barrier_eV": 1.429, "hole_barrier_eV": 0.32, "work_function_of_slab_underside_eV": 5.195, "vacuum_level_change_on_adding_sheet_eV": -0.277, "rigid_work_of_separation_J_per_m2": 0.402, "spacing_between_outer_planes_A": 3.064}, "largest_force_eV_per_A": 0.009, "structure_from_learned_potential": {"cell_A": [[3.299, 0.0, 0.0], [-1.649, 2.857, 0.0], [0.0, 0.0, 29.961]], "symbols": ["W", "Se", "Se", "S", "Ta", "S", "S", "Ta", "S"], "positions_A": [[1.647, 2.857, 21.295], [1.647, 4.762, 22.961], [1.649, 4.761, 19.631], [0.006, -0.004, 16.346], [1.654, 0.948, 14.795], [0.007, 1.902, 13.25], [0.0, 0.0, 10.096], [1.649, 0.952, 8.553], [0.0, 1.904, 7.0]]}, "structure_after_dft": {"cell_A": [[3.299, 0.0, 0.0], [-1.649, 2.857, 0.0], [0.0, 0.0, 29.961]], "symbols": ["W", "Se", "Se", "S", "Ta", "S", "S", "Ta", "S"], "positions_A": [[1.653, 2.859, 21.08], [1.653, 4.764, 22.745], [1.653, 4.764, 19.415], [0.003, -0.0, 16.351], [1.652, 0.952, 14.804], [0.003, 1.904, 13.254], [0.0, 0.0, 10.314], [1.649, 0.952, 8.769], [0.0, 1.904, 7.219]]}}, {"contact_thickness": "2 layers", "contact_strains": [0.0202, 0.0202], "area_A2": 122.51, "weight": 0.496, "values": {"electron_barrier_eV": 1.607, "hole_barrier_eV": 0.142, "work_function_of_slab_underside_eV": 5.205, "vacuum_level_change_on_adding_sheet_eV": -0.109, "rigid_work_of_separation_J_per_m2": 0.304, "spacing_between_outer_planes_A": 3.333}, "largest_force_eV_per_A": 0.013, "structure_from_learned_potential": {"cell_A": [[-3.299, 11.427, 0.0], [-8.247, -8.57, 0.0], [0.0, 0.0, 29.952]], "symbols": ["W", "Se", "Se", "W", "Se", "Se", "W", "Se", "Se", "W", "Se", "Se", "W", "Se", "Se", "W", "Se", "Se", "W", "Se", "Se", "W", "Se", "Se", "W", "Se", "Se", "W", "Se", "Se", "W", "Se", "Se", "W", "Se", "Se", "W", "Se", "Se", "S", "S", "S", "S", "S", "S", "S", "S", "S", "S", "S", "S", "Ta", "Ta", "Ta", "Ta", "Ta", "Ta", "Ta", "Ta", "Ta", "Ta", "Ta", "Ta", "S", "S", "S", "S", "S", "S", "S", "S", "S", "S", "S", "S", "S", "S", "S", "S", "S", "S", "S", "S", "S", "S", "S", "S", "Ta", "Ta", "Ta", "Ta", "Ta", "Ta", "Ta", "Ta", "Ta", "Ta", "Ta", "Ta", "S", "S", "S", "S", "S", "S", "S", "S", "S", "S", "S", "S"], "positions_A": [[-14.668, -5.012, 21.281], [-14.669, -3.108, 22.947], [-14.667, -3.106, 19.617], [-16.317, -2.153, 21.281], [-16.319, -0.25, 22.95], [-16.316, -0.244, 19.616], [-17.967, 0.704, 21.283], [-17.967, 2.608, 22.949], [-17.966, 2.608, 19.618], [-13.021, -2.155, 21.285], [-13.022, -0.251, 22.952], [-13.023, -0.246, 19.627], [-14.672, 0.706, 21.287], [-14.669, 2.611, 22.952], [-14.665, 2.614, 19.624], [-16.319, 3.562, 21.285], [-16.317, 5.466, 22.949], [-16.31, 5.466, 19.622], [-11.371, 0.7, 21.29], [-11.366, 2.607, 22.952], [-11.367, 2.602, 19.625], [-13.017, 3.562, 21.289], [-13.015, 5.466, 22.952], [-13.009, 5.464, 19.623], [-14.665, 6.418, 21.286], [-14.669, 8.32, 22.952], [-14.667, 8.32, 19.621], [-8.072, 0.7, 21.283], [-8.068, 2.605, 22.947], [-8.068, 2.6, 19.615], [-9.717, 3.556, 21.284], [-9.715, 5.462, 22.948], [-9.714, 5.46, 19.618], [-11.365, 6.417, 21.286], [-11.367, 8.32, 22.951], [-11.366, 8.32, 19.618], [-13.019, 9.27, 21.287], [-13.018, 11.175, 22.952], [-13.024, 11.17, 19.622], [-0.003, 0.04, 16.012], [-1.573, 5.802, 16.207], [-2.485, 2.426, 16.151], [-3.281, -1.024, 16.1], [-4.072, -4.3, 16.032], [-3.949, 8.106, 16.141], [-4.89, 4.752, 16.162], [-5.755, 1.437, 16.285], [-6.542, -1.815, 16.282], [-7.433, -5.089, 16.133], [-8.298, 3.824, 16.103], [-8.963, 0.538, 16.265], [-2.198, 0.533, 14.7], [-3.428, 6.11, 14.666], [-4.515, 2.736, 14.664], [-5.301, -0.374, 14.677], [-6.079, -3.492, 14.649], [-5.79, 8.367, 14.67], [-6.776, 4.966, 14.701], [-7.568, 1.84, 14.67], [-8.349, -1.263, 14.686], [-9.48, -4.591, 14.675], [-10.342, 4.518, 14.662], [-10.661, 0.926, 14.639], [-4.613, 9.999, 13.317], [-3.057, 4.258, 13.142], [-3.896, 0.94, 13.085], [-4.568, -2.347, 13.248], [-8.779, 5.773, 13.313], [-5.448, 6.555, 13.194], [-6.317, 3.287, 13.077], [-7.108, 0.033, 13.067], [-7.976, -3.282, 13.203], [-8.898, -6.618, 13.22], [-9.573, 2.481, 13.234], [-10.373, -0.95, 13.187], [0.0, 0.0, 9.961], [-1.649, 5.714, 9.961], [-2.474, 2.381, 9.961], [-3.299, -0.952, 9.961], [-4.124, -4.285, 9.961], [-4.124, 8.094, 9.961], [-4.948, 4.761, 9.961], [-5.773, 1.428, 9.961], [-6.598, -1.904, 9.961], [-7.422, -5.238, 9.961], [-8.247, 3.809, 9.961], [-9.072, 0.476, 9.961], [-1.924, 0.476, 8.483], [-3.574, 6.19, 8.483], [-4.398, 2.857, 8.483], [-5.223, -0.476, 8.483], [-6.048, -3.809, 8.483], [-6.048, 8.57, 8.483], [-6.872, 5.238, 8.483], [-7.697, 1.904, 8.483], [-8.522, -1.428, 8.483], [-9.346, -4.761, 8.483], [-10.171, 4.285, 8.483], [-10.996, 0.952, 8.483], [-4.673, 9.999, 7.0], [-3.024, 4.285, 7.0], [-3.849, 0.952, 7.0], [-4.673, -2.381, 7.0], [-8.797, 5.714, 7.0], [-5.498, 6.666, 7.0], [-6.323, 3.333, 7.0], [-7.147, 0.0, 7.0], [-7.972, -3.333, 7.0], [-8.797, -6.666, 7.0], [-9.621, 2.381, 7.0], [-10.446, -0.952, 7.0]]}, "structure_after_dft": {"cell_A": [[-3.299, 11.427, 0.0], [-8.247, -8.57, 0.0], [0.0, 0.0, 29.952]], "symbols": ["W", "Se", "Se", "W", "Se", "Se", "W", "Se", "Se", "W", "Se", "Se", "W", "Se", "Se", "W", "Se", "Se", "W", "Se", "Se", "W", "Se", "Se", "W", "Se", "Se", "W", "Se", "Se", "W", "Se", "Se", "W", "Se", "Se", "W", "Se", "Se", "S", "S", "S", "S", "S", "S", "S", "S", "S", "S", "S", "S", "Ta", "Ta", "Ta", "Ta", "Ta", "Ta", "Ta", "Ta", "Ta", "Ta", "Ta", "Ta", "S", "S", "S", "S", "S", "S", "S", "S", "S", "S", "S", "S", "S", "S", "S", "S", "S", "S", "S", "S", "S", "S", "S", "S", "Ta", "Ta", "Ta", "Ta", "Ta", "Ta", "Ta", "Ta", "Ta", "Ta", "Ta", "Ta", "S", "S", "S", "S", "S", "S", "S", "S", "S", "S", "S", "S"], "positions_A": [[-14.659, -5.005, 21.111], [-14.661, -3.102, 22.778], [-14.662, -3.099, 19.444], [-16.307, -2.145, 21.113], [-16.312, -0.243, 22.782], [-16.31, -0.235, 19.447], [-17.958, 0.711, 21.116], [-17.959, 2.614, 22.783], [-17.959, 2.618, 19.453], [-13.013, -2.15, 21.116], [-13.018, -0.247, 22.786], [-13.02, -0.238, 19.462], [-14.666, 0.715, 21.122], [-14.661, 2.619, 22.788], [-14.656, 2.624, 19.462], [-16.31, 3.572, 21.119], [-16.308, 5.476, 22.781], [-16.301, 5.474, 19.45], [-11.364, 0.705, 21.127], [-11.356, 2.612, 22.79], [-11.359, 2.606, 19.464], [-13.005, 3.567, 21.127], [-13.004, 5.474, 22.786], [-12.996, 5.469, 19.46], [-14.654, 6.424, 21.117], [-14.662, 8.326, 22.783], [-14.66, 8.326, 19.45], [-8.065, 0.704, 21.118], [-8.057, 2.61, 22.782], [-8.062, 2.603, 19.449], [-9.706, 3.561, 21.119], [-9.703, 5.469, 22.782], [-9.704, 5.464, 19.451], [-11.351, 6.423, 21.119], [-11.357, 8.327, 22.784], [-11.358, 8.326, 19.45], [-13.01, 9.273, 21.12], [-13.011, 11.177, 22.788], [-13.02, 11.174, 19.462], [0.006, 0.034, 15.958], [-1.564, 5.797, 16.176], [-2.482, 2.446, 16.145], [-3.29, -0.988, 16.056], [-4.084, -4.287, 15.991], [-3.969, 8.108, 16.102], [-4.865, 4.77, 16.17], [-5.736, 1.456, 16.238], [-6.539, -1.804, 16.239], [-7.422, -5.104, 16.119], [-8.267, 3.826, 16.058], [-8.945, 0.54, 16.204], [-2.171, 0.597, 14.662], [-3.401, 6.091, 14.633], [-4.492, 2.797, 14.656], [-5.301, -0.376, 14.64], [-6.13, -3.511, 14.61], [-5.816, 8.408, 14.64], [-6.712, 5.006, 14.669], [-7.563, 1.867, 14.629], [-8.383, -1.322, 14.624], [-9.453, -4.608, 14.639], [-10.324, 4.523, 14.624], [-10.676, 0.896, 14.594], [-4.619, 10.023, 13.276], [-3.046, 4.26, 13.105], [-3.908, 0.957, 13.063], [-4.597, -2.334, 13.206], [-8.764, 5.774, 13.276], [-5.44, 6.592, 13.156], [-6.319, 3.293, 13.04], [-7.13, 0.025, 13.046], [-7.984, -3.29, 13.116], [-8.874, -6.619, 13.157], [-9.564, 2.467, 13.189], [-10.385, -0.964, 13.12], [0.0, 0.0, 10.202], [-1.649, 5.714, 10.202], [-2.474, 2.381, 10.202], [-3.299, -0.952, 10.202], [-4.124, -4.285, 10.202], [-4.124, 8.094, 10.202], [-4.948, 4.761, 10.202], [-5.773, 1.428, 10.202], [-6.598, -1.904, 10.202], [-7.422, -5.238, 10.202], [-8.247, 3.809, 10.202], [-9.072, 0.476, 10.202], [-1.924, 0.476, 8.714], [-3.574, 6.19, 8.714], [-4.398, 2.857, 8.714], [-5.223, -0.476, 8.714], [-6.048, -3.809, 8.714], [-6.048, 8.57, 8.714], [-6.872, 5.238, 8.714], [-7.697, 1.904, 8.714], [-8.522, -1.428, 8.714], [-9.346, -4.761, 8.714], [-10.171, 4.285, 8.714], [-10.996, 0.952, 8.714], [-4.673, 9.999, 7.222], [-3.024, 4.285, 7.222], [-3.849, 0.952, 7.222], [-4.673, -2.381, 7.222], [-8.797, 5.714, 7.222], [-5.498, 6.666, 7.222], [-6.323, 3.333, 7.222], [-7.147, 0.0, 7.222], [-7.972, -3.333, 7.222], [-8.797, -6.666, 7.222], [-9.621, 2.381, 7.222], [-10.446, -0.952, 7.222]]}}], "notes_on_the_results": {"notes": ["in the second cell, the contact's top layer has distorted, by up to 0.30 Å, as in a charge density wave that fits this cell or by the sheet's pull, while the slab's bottom was held flat, so the barriers and the step in the vacuum level include any change that this makes in the contact"]}, "run_times": ["starting structure from the learned potential PET-MAD, 2 runs (9 to 111 atoms): 23 to 94 s each on 16 vCPUs (AMD EPYC).", "r²SCAN+rVV10 relaxation in our DFT code (9 atoms): 25 s on 16 vCPUs (AMD EPYC).", "r²SCAN+rVV10 single point in our DFT code (9 atoms): 24 s on 16 vCPUs (Intel Xeon).", "r²SCAN+rVV10 single points on the whole and its two parts in our DFT code (9 atoms): 20 s on 16 vCPUs (Intel Xeon).", "r²SCAN+rVV10 relaxation in our DFT code (111 atoms): 624 s on 60 vCPUs (AMD EPYC).", "r²SCAN+rVV10 single point in our DFT code (111 atoms): 177 s on 60 vCPUs (AMD EPYC).", "r²SCAN+rVV10 single points on the whole and its two parts in our DFT code (111 atoms): 126 s on 60 vCPUs (AMD EPYC)."]}